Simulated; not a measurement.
{"formula": "Fe5Co6Ga", "space_group": "Immm", "property": "orbital make-up of the electronic states", "method": {"name": "r²SCAN, with Löwdin's projections of the states", "program": "our DFT code", "known_error": "In our tests on 61 crystals, our DFT code and VASP agreed within 0.05 eV on a centre and 1 point on a share nine times in ten, but another choice of orbitals often changes a share by 10 to 60% of itself, and typically moves a centre by 0.1 eV, or by 0.3 for an early metal's d and 0.7 for a metal's p."}, "notes": ["Our DFT code projects the states on free atoms' orbitals, made orthogonal by Löwdin's method, and our own script averages over energy, so counts and shares are approximate.", "A shell's centre is the mean energy of the middle 80% of its filled states, over all its element's atoms, and its marks are the means around their 10% and 90% points. Its count includes its share of the bonds, so a formally empty shell has one too.", "Energies are from the Fermi level, and states are counted down to −12 eV, or −17 for Ga 4s and Ga 4p. A shell may have gaps between its marks, so its centre is a mean and needn't be a level. Weight in a distant band can pull a mark far out, and the centre too.", "Densities of states are of both spins, and are converged to about 5%, except beside narrow peaks and in dips. Those at the Fermi level are averaged over about 0.1 eV, so beside a steep edge they take in its tail.", "The rest of the states lies in shells that aren't named, such as most elements' outer s, or in no orbital, as between the atoms. Most metals' empty p shells aren't projected on, so their neighbours' counts and shares take in part of that weight.", "The remaining notes are on the crystal's structure and ground state.", "r²SCAN can give a metal moments that are too large, or that the real one lacks, and can choose the wrong order."], "values": {"filled_shells": {"Fe 3d": {"electrons_per_atom": 6.6, "centre_eV": -3.46, "lower_mark_eV": -5.4, "upper_mark_eV": -1.7}, "Co 3d": {"electrons_per_atom": 7.8, "centre_eV": -2.72, "lower_mark_eV": -4.8, "upper_mark_eV": -1.2}, "Ga 4s": {"electrons_per_atom": 1.3, "centre_eV": -7.86, "lower_mark_eV": -9.9, "upper_mark_eV": -2.9}, "Ga 4p": {"electrons_per_atom": 2.9, "centre_eV": -4.2, "lower_mark_eV": -7.0, "upper_mark_eV": -1.2}}, "states_at_the_fermi_level_per_eV_per_atom": 0.18, "mean_states_per_eV_per_atom_in_ranges_from_the_fermi_level": {"−1.5 to 0 eV": 0.58, "−0.3 to 0 eV": 0.16, "0 to 0.3 eV": 0.26, "0 to 1.5 eV": 0.93}, "shares_at_the_fermi_level_percent": {"Fe 3d": 27, "Co 3d": 24, "Ga 4p": 11, "Ga 4s": 2, "the rest": 35}, "states_at_the_fermi_level_per_eV_per_atom_of_its_element": {"Fe 3d": 0.12, "Co 3d": 0.086, "Ga 4s": 0.046, "Ga 4p": 0.23}}, "structure": {"cell": {"a": 4.017, "b": 5.682, "c": 12.067}, "sites": [["Fe", "2a", 0, 0, 0], ["Fe", "4i", 0, 0, 0.3347], ["Fe", "4j", 0.5, 0, 0.167], ["Co", "4h", 0, 0.257, 0.5], ["Co", "8l", 0, 0.2463, 0.1693], ["Ga", "2d", 0.5, 0, 0.5]], "relaxed_in": "r²SCAN", "starting_structure": "a calculated one from the Alexandria database"}, "ground_state": {"method": "r²SCAN", "program": "our DFT code", "energy_above_hull_meV_per_atom": 0, "magnetic_order": "ferromagnetic"}, "notes_on_the_results": {"notes": ["Within 1.5 eV of the Fermi level the density of states, per eV and atom and averaged over about 0.1 eV, is highest (1.97) at the upper end of that range. Within 1.5 eV of the Fermi level it is lowest (0.15) at −0.30 eV."]}, "run_times": {"this_property": ["Our DFT code, r²SCAN single point with density of states (12 atoms, 9×9×9 k-mesh, 17×17×17 k-mesh for the density of states, spin-polarised): 2.5 min on 16 vCPUs (AMD EPYC)."]}}